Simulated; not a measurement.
{"formula": "Ba3Bi2(PO4)4", "space_group": "C2/c", "property": "band gap under pressure", "method": {"name": "r²SCAN, from cells of slightly less and more volume with the shape and atoms relaxed, at 0 K", "program": "dft", "known_error": "In our tests of r²SCAN on nine mostly stiff crystals without moments, the gap's dE/d ln V was on average 1.0 eV from the measured one and its dE/dP 7 meV per GPa, though a soft crystal's error per GPa can be many times that."}, "notes": ["The slopes leave out spin–orbit coupling, which can change them.", "The remaining notes are on the crystal's structure and ground state.", "With spin–orbit coupling a gap in r²SCAN is usually too narrow, so it needn't be nearer the real one than the gap without."], "caution": "The crystal's structure or ground state is in some doubt; see the notes after the results.", "structure": {"cell": {"a": 20.474, "b": 8.804, "c": 8.739, "beta": 109.99}, "sites": [["Ba", "4e", 0, 0.0548, 0.25], ["Ba", "8f", 0.2166, 0.0622, 0.7744], ["Bi", "8f", 0.0812, 0.4418, 0.6843], ["P", "8f", 0.1112, 0.2127, 0.9876], ["P", "8f", 0.1447, 0.3061, 0.4508], ["O", "8f", 0.0651, 0.319, 0.4031], ["O", "8f", 0.0737, 0.0889, 0.0467], ["O", "8f", 0.0795, 0.3736, -0.0034], ["O", "8f", 0.0949, 0.1934, 0.7987], ["O", "8f", 0.1695, 0.4263, 0.3517], ["O", "8f", 0.1733, 0.358, 0.6347], ["O", "8f", 0.1708, 0.1485, 0.4386], ["O", "8f", 0.1896, 0.2079, 0.0731]], "relaxed_in": "r²SCAN", "starting_structure": "a measured one from the Crystallography Open Database"}, "values": {"gap_slope_with_pressure_meV_per_GPa": 54.7, "gap_slope_with_log_volume_eV": -3.02, "least_direct_gap_slope_with_log_volume_eV": -2.85, "hydrostatic_bulk_modulus_GPa": 55.2}, "ground_state": {"method": "r²SCAN", "program": "dft", "energy_above_hull_meV_per_atom": 0, "band_gap_eV": 4.54, "band_gap_with_spin_orbit_eV": 3.76, "magnetic_order": "none"}, "notes_on_the_results": {"notes": ["With 2% less and more volume (steps of 0.02 in ln V), and the shape and atoms relaxed, the pressure changes by +1.19 and −1.02 GPa, which is a bulk modulus of 55.2 GPa. Each 1% of volume changes a by 0.54%, b by 0.08% and c by 0.28%, and the angles too.", "The r²SCAN gap changes by +57 meV when squeezed and by −64 meV when stretched, so dE/d ln V is −3.02 eV and dE/dP is 54.7 meV per GPa.", "The least direct gap changes by +56 meV when squeezed and by −59 meV when stretched, so its dE/d ln V is −2.85 eV and its dE/dP is 51.7 meV per GPa.", "The remaining notes are on the crystal's structure and ground state.", "The ground state's band edges weren't searched for again with spin–orbit coupling, so its gap with that may be too wide.", "Without spin–orbit coupling, a wide gap in r²SCAN of an oxide of Bi is typically within about 10% of the measured edge of absorption."]}, "run_times": {"this_property": ["r²SCAN relaxation in a fixed cell, 9 runs (50 atoms, 60 k-points): from 54 s (5 steps) to 1.9 min (8 steps) on 16 vCPUs (AMD EPYC), summing to 12 min.", "r²SCAN single point with band energies, 3 runs (50 atoms): from 22 s (16 k-points, bands at 25 k-points) to 24 s (16 k-points, bands at 23 k-points) on 16 vCPUs (AMD EPYC), summing to 69 s.", "Together these used 3.6 vCPU-hours."]}}